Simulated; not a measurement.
{"formula": "MgZn3Se4", "space_group": "P-43m", "property": "point defect", "of": {"defect": "N on Se's site"}, "method": {"name": "r²SCAN supercell at one k-point, searched from several starting structures in PBEsol, corrected for its size, and set against HSE06's band edges, with the energies of the states that are stable or nearly so from a larger supercell of 96 atoms", "program": "VASP 6.6.1, with our DFT code for the band edges and the permittivity, and pydefect 0.10.1 for the correction", "known_error": "Twenty-four acceptors' levels were 0.26 eV from measured ones on average, and mostly too deep, and localised holes were up to 0.8 eV too deep; formation energies were 0.5 eV off for Schottky and Frenkel pairs, nearly all in halides, and a like calculation of neutral oxygen vacancies was 0.8 eV off; those tests had no larger supercell, with which 21 acceptors' error fell from 0.22 to 0.16 eV."}, "notes": ["N₂ is taken as no richer than at 1000 K and 1 bar, and all else is at 0 K.", "The remaining notes are on the crystal's structure and ground state.", "The gap in r²SCAN is typically 20 to 30% too narrow, by our tests."], "caution": "Some of these results are doubtful; see the notes after them.", "values": {"host_band_gap_eV": 2.63, "stable_charges": [0, -1], "further_charges_may_be_stable": true, "transition_levels": [{"charges": "0/-1", "above_valence_band_eV": 0.26, "below_conduction_band_eV": 2.37, "kind": "hole localised at the defect"}], "formation_energy_with_fermi_level_at_valence_band_top_eV": {"+1": 2.92, "0": 2.78, "-1": 3.04}, "formation_energy_with_fermi_level_in_mid_gap_eV": 1.72, "growth_for_these_energies": {"favours_the_defect": "most", "chemical_potentials_from_elements_at_0_K_eV": {"N": -1.03, "Se": -1.7}, "in_equilibrium_with": ["the phases into which the crystal would decompose, in its place", "N₂ gas at 1000 K and 1 bar", "elemental Zn", "solid MgSe from the Materials Project"]}, "unpaired_electrons": {"0": 1, "-1": 0}, "capture_of_a_carrier": {"charge_before": 0, "captures": "electron", "zero_phonon_line_eV": 2.37, "relaxation_energy_eV": 0.76, "mean_phonon_energy_meV": 16, "huang_rhys_factor": 46.7, "classical_barrier_to_nonradiative_capture_eV": 0.86, "emission_peak_if_radiative_eV": 1.61, "emission_width_at_300_K_eV": 0.47}}, "structure": {"cell": {"a": 5.738}, "sites": [["Mg", "1a", 0, 0, 0], ["Zn", "3c", 0, 0.5, 0.5], ["Se", "4e", 0.2562, 0.2562, 0.2562]], "relaxed_in": "r²SCAN", "starting_structure": "an ordered model of a disordered alloy, made by putting other elements into a structure from the Materials Project or the Crystallography Open Database and relaxing it with the learned potential PET-OMat"}, "ground_state": {"method": "r²SCAN", "program": "our DFT code", "energy_above_hull_meV_per_atom": 14, "magnetic_order": "none"}, "notes_on_the_results": {"notes": ["Charges from +3 to −1 were calculated, in a supercell of 48 atoms whose images lie 9.9 Å apart. There, at one mean-value k-point, away from Γ, VASP relaxed 24 defect structures with PBEsol, and then, with r²SCAN, the best at each charge that the defect held. A relaxation stops, often at its first step in the second functional, once it is predicted to gain under 4 meV more in the first or 8 meV in the second, and that gain is counted. One that runs out of steps may have up to 50 meV left. The size correction (after Kumagai and Oba) uses a static permittivity of 8.8.", "Aligned by the mean electrostatic potential, HSE06's valence-band top lies 0.34 eV below r²SCAN's, and its conduction-band bottom 0.17 eV above r²SCAN's, whose gap is 2.13 eV with the supercell's settings. Unless it is said below, a deep level stays put while those edges move, so its depth changes by that edge's shift.", "With r²SCAN, VASP also relaxed the states that are stable or nearly so in a larger supercell, of 96 atoms whose images lie 14.1 Å apart, and corrected them likewise. That changed their energies by +0.01 eV at +1, −0.02 eV at 0 with the hole trapped and −0.03 eV at −1. The results include those changes, while the structures, the relaxation that follows a capture and any other state's energy are the first cell's. Counting from the valence-band top, the first cell alone gave (0/−1) at 0.27 eV.", "At the level (0/−1) the hole is localised on a single Se (one with 1 Mg and 3 Zn neighbours). Its energy is taken from the orbital that it empties, in the distorted cell with that orbital filled, since r²SCAN would spread it out, and moves with the valence-band top from r²SCAN to HSE06. It isn't known whether the defect can turn positive, since no starting structure put a second hole into the first one's distortion.", "At a charge of −1, it has 3 Zn at 1.97 Å and 1 Mg at 2.03 Å, where Se had 3 Zn at 2.46 Å and 1 Mg at 2.55 Å. At a charge of 0 the defect has the localised hole. 63% of its orbital is on one Se, with 6% on another Se nearby. The first Se's 3 bonds to Zn, of 2.47 to 2.59 Å, change by between −0.01 and +0.95 Å, and its bond to Mg, of 2.54 Å, lengthens by 0.05 Å. The Se moves 0.52 Å relative to those neighbours.", "At a charge of +1 it or the atoms near it can rearrange, but the best such structure that was found misses being stable by 0.14 eV where it comes nearest: it has 1 Se at 2.00 Å, 2 Zn at 2.02 Å and 1 Mg at 2.06 Å, where Se had 3 Zn at 2.46 Å and 1 Mg at 2.55 Å (of which 1 Zn is now 4.29 Å away), and lies 1.2 Å off the site, and one Se atom has moved 1.2 Å towards the defect's site.", "These energies put the crystal 14 meV per atom above its competing phases of other formulas, which is within the functional's error, so it is taken as level with them, which narrows the chemical potentials' range or fixes them.", "At a charge of 0 the defect can capture an electron from the conduction-band bottom, which frees 2.37 eV. The atoms then move, by 6.7 amu^½ Å in mass-weighted distance, and give 0.76 eV to phonons, so the emission peaks at 1.61 eV. Of that relaxation, 0.13 eV is the correction for the cell's size, mostly for the ions' polarisation beyond it. The motion and its forces are only those within the cell. By the forces that set off that motion, the phonons' mean energy is 16 meV, and so the Huang–Rhys factor is 47. That makes the band 0.26 eV wide at half its height in the cold, and 0.47 eV at 300 K. The two states' parabolas cross 0.86 eV up, which is the classical barrier to capture without light. Any error in HSE06's gap passes into these energies. Stiff modes rule the phonons' mean energy, so the Huang–Rhys factor is a lower bound. In our tests in GaN, this method's emission peaks were 0.15 to 0.9 eV too low.", "Only the nearest neighbours are listed, so longer bonds may be left out. HSE06 often makes so wide a gap too narrow, by a few tenths of an eV or, in the widest, by over 2 eV, so levels may lie further from one edge or both than is given, and one just inside the true gap may be missed. The edges' error also passes into the formation energies of charged states, and of those with a shallow or localised carrier.", "Another form of this crystal is 2 meV per atom lower, so this one may be unstable to a distortion that this supercell can't hold."]}, "run_times": {"this_property": ["Our DFT code, r²SCAN single point (8 atoms, 54 k-points): 3 s on 4 vCPUs (AMD EPYC 9R45).", "Our DFT code, HSE06 single point (8 atoms, 54 k-points): 18 s on 16 vCPUs (AMD EPYC).", "Our DFT code, r²SCAN single point with band energies (8 atoms, 5×5×5 k-mesh, bands at 4 k-points): 8 s on 4 vCPUs (AMD EPYC).", "Our DFT code, r²SCAN DFPT Γ-point phonons, permittivity and Born charges with their ground state (8 atoms, 5×5×5 k-mesh, further k-points of its own for the field's response): 76 s on 4 vCPUs (Intel Xeon 6975P-C).", "pydefect, finite-size charge corrections, 36 runs: 2 to 4 s each on 4 vCPUs, summing to 95 s.", "Its runs, timed or not, include those on the perfect crystal, and any on an element, but not those behind its hull of competing phases."]}}